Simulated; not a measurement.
{"step": "CHNH* → HCN* + H*", "face": "tetragonal WSi₂(112)", "about": "Part of a network of reactions for the thermal atomic layer deposition of WSi2 on itself. The slab was cut from the crystal at rev-vdW-DF2's lattice (a = 3.226, c = 7.858 Å), and is 8.4 Å thick, with its lowest 57% of atoms held and Si outermost. In rev-vdW-DF2 it had the lowest surface energy of 19 endings of 9 low-index faces that aren't polar, each in its smallest cell, at chemical potentials midway between those of the film's equilibria with its two neighbouring solids. In rev-vdW-DF2's tests of this slab with Cl, CO and an adatom, a finer k-mesh than the energies' moved an energy of adsorption by up to 0.005 eV (0.3%), a wider cell (where the site was the same) by 0.04 eV (2.4%), and more held layers by 0.09 eV (5.5%), where the percentages are of those energies' mean size. Its outer atoms shift off their symmetric places, in patterns that lie within 0.02 eV a cell of one another. The film is taken to be this form of the crystal, though it may grow in another, or be amorphous.", "method": "Plane-wave PAW DFT in our DFT code. rev-vdW-DF2 made the structures and vibrations, from starts that learned potentials proposed, and r²SCAN+rVV10, optB88-vdW and RPBE are single points on those structures. optB88-vdW is close kin to rev-vdW-DF2, so their agreement shows little, and RPBE has no dispersion, so it binds large fragments too weakly. A star marks what is adsorbed. Each fragment is alone in its cell on a clean face, where a film that grows is crowded and rough. Energies are electronic, with no zero-point energy unless they say so. The slab is W24Si60, with its lowest 48 atoms held, in a cell of 1.24 nm² by 25 Å, with a dipole correction. Its k-mesh is 2×2 shifted for structures and 3×3 for energies, which are extrapolated from a Gaussian smearing of 0.2 eV. Each energy had a search for lower electronic states. rev-vdW-DF2's also tested for a magnet, and the other methods have spin only where it found one. Wavenumbers are with the slab held still, so by the reduced mass the stretch of a bond to one of its atoms is too low, by up to about half where that atom is much the lighter. Reactants and products are each at their lowest found, and apart, from runs that aren't among those timed here. Atoms count as bonded within 1.22 times the sum of their covalent radii plus 0.1 Å, and hollows of different stacking aren't told apart.", "search": "The learned potential PET-MAD began 18 scans and 40 guesses with the bonds half made, and refined the lowest, which it also tried at 24 other places. Another learned potential climbed from 32 copies of the lowest tops. DFT tried 1 of the lowest paths, and a lower one may exist. Moves between sites and conformers are taken to be faster than the step. One calculator jumped between all these structures, which is the likely cause of any warning on its trajectory's energy.", "known_errors": ["Against 15 barriers of small molecules on Ru, Rh, Ir and NiAl, derived from measurements (three are those of functionals that match molecular beams, one of them RPBE), the mean absolute error was 0.41 eV (46% of the mean size) in rev-vdW-DF2, 0.50 (55%) in r²SCAN+rVV10, 0.35 (39%) in optB88-vdW and 0.16 (18%) in RPBE. On average rev-vdW-DF2 put the 7 from the gas 0.56 eV (77%) too low, the 5 splittings on the surface 0.29 eV (31%) too low and the 3 recombinations 0.28 eV (22%) too high. In rev-vdW-DF2, 29 differences between them of over 0.2 eV (0.87 on average) were 58% off, and 86% had the right sign. So rev-vdW-DF2 missed our pass mark (0.2 eV and 25%, with differences under 50% off and 85% right in sign). RPBE met it. Trends between faces are barely tested. No measured case had a halogen, a precursor or a large ligand, or was on Mo or a silicide.", "A random 162 steps were searched again on PET-MAD alone, about three times as hard and from another seed. In rev-vdW-DF2 its top was over 0.1 eV lower (about 14% of a typical barrier) in 24, and that much higher in 11. Only 10 of the lower ones were converged saddles that lead to the products, and those were at most 0.5 eV lower.", "As a test of the program alone, VASP made r²SCAN+rVV10 single points on the same structures for 1099 steps of smaller fragments without spin. Its barriers differed from our DFT code's by a mean 0.004 eV (0.6% of their mean size), and by at most 0.03."], "outcome": "The top is a saddle that was converged on DFT's forces, with a negative curvature along its mode. DFT relaxations from its two sides gave the structures before and after it. Those could stop at 0.05 eV/Å, so either may be a shelf and no true minimum.", "top_above_the_reactants_eV": {"rev-vdW-DF2": 1.04, "r²SCAN+rVV10": 1.13, "optB88-vdW": 1.01, "RPBE": 1.01, "range": "0.12 eV, 11% of their mean size (0.12 eV without RPBE)"}, "reaction_energy_eV": {"rev-vdW-DF2": -0.31, "r²SCAN+rVV10": -0.37, "optB88-vdW": -0.35, "RPBE": -0.17, "range": "0.20 eV, 67% of their mean size (0.06 eV without RPBE)", "signs": "agree"}, "rates": {"about": "By transition-state theory, at kT/h over the highest in free energy of the top and the two sides, with no tunnelling, diffusion or count of equivalent paths. Where two fragments meet, a constant is per site, and is to be multiplied by both coverages. The adsorbate's atoms vibrate harmonically on a rigid slab, with imaginary modes and those under 50 cm⁻¹ raised to that, which understates the entropy of what is loosely bound.", "°C": [200, 300, 400], "forward": {"rev-vdW-DF2_zero_point_change_to_the_top_eV": -0.19, "rev-vdW-DF2_prefactor_over_the_top_at_300_°C_per_s": "6.2e+12", "log10_rate_constant_per_s": {"rev-vdW-DF2": [3.7, 5.3, 6.5], "r²SCAN+rVV10": [2.7, 4.5, 5.8], "optB88-vdW": [4.0, 5.6, 6.7], "RPBE": [4.0, 5.6, 6.7], "range": [1.3, 1.1, 0.9], "range_without_RPBE": [1.3, 1.1, 0.9]}}, "backward": {"rev-vdW-DF2_zero_point_change_to_the_top_eV": -0.07, "rev-vdW-DF2_prefactor_over_the_top_at_300_°C_per_s": "2.0e+13", "log10_rate_constant_per_s": {"rev-vdW-DF2": [-0.4, 2.0, 3.8], "r²SCAN+rVV10": [-2.0, 0.7, 2.7], "optB88-vdW": [-0.5, 2.0, 3.7], "RPBE": [1.4, 3.5, 5.0], "range": [3.4, 2.8, 2.3], "range_without_RPBE": [1.6, 1.3, 1.1]}}}, "in_rev-vdW-DF2": {"apart": {"CHNH*": "C to 1 Si and 1 W; N to 1 Si", "HCN*": "C to 1 Si and 1 W; N to 2 Si and 1 W", "H*": "H to 1 Si"}, "along_the_path": {"before": {"eV_against_the_top_on_the_structures_mesh": -0.89, "parting_N3–H4_Å": 1.03, "bonded": "C to 1 Si; N to 1 Si"}, "top": {"eV_against_the_top_on_the_structures_mesh": 0.0, "parting_N3–H4_Å": 1.47, "bonded": "C to 1 Si; N to 1 Si; H to 1 Si"}, "after": {"eV_against_the_top_on_the_structures_mesh": -1.12, "parting_N3–H4_Å": 2.65, "bonded": "C to 1 Si; N to 2 Si; H to 1 Si"}}, "at_the_top": {"bonds_to_the_slab_Å": {"C1–Si(s)": [1.93], "N3–Si(s)": [1.83], "H4–Si(s)": [1.71]}, "own_bonds_Å": {"C1–H2": 1.1, "C1–N3": 1.29}, "bader_charge_e": -1.38, "bader_charges_e": {"C1": 0.03, "H2": 0.07, "N3": -1.41, "H4": -0.07}, "work_function_eV": {"clean": 4.63, "with_it": 4.42}, "largest_move_of_a_slab_atom_Å": 0.42, "wavenumbers_cm-1": "1290i 156 298 359 439 586 727 840 1168 1210 1409 2982", "structure_Å": "C1 0.00 0.00 1.51; H2 0.33 0.46 2.45; N3 0.42 -1.18 1.18; H4 1.71 -1.89 1.30; Si(s) -0.92 0.87 0.05; Si(s) -0.20 -1.95 -0.37; Si(s) 2.65 -2.64 0.09"}}, "doubts": ["Some of these results are doubtful; see the notes after them."], "notes_on_the_results": {"doubts": ["HCN* moves distant atoms of the slab by up to 0.54 Å, so its energy may include a change of the face itself."]}, "run_times": ["a search for a fragment's poses with the learned potential PET-MAD (88 atoms): 153 s on 16 vCPUs (AMD EPYC).", "a search for a step's saddles with the learned potential PET-MAD (88 atoms): 726 s on 16 vCPUs (AMD EPYC).", "rev-vdW-DF2 search for a saddle and its ends in our DFT code, with the learned potential PET-MAD choosing the steps (88 atoms): 531 s on 16 vCPUs (Intel Xeon).", "rev-vdW-DF2 relaxation of a slab in our DFT code (84 atoms): 26 s on 16 vCPUs (AMD EPYC).", "rev-vdW-DF2 single point on a slab in our DFT code, with a search for lower electronic states, 3 runs (84 to 88 atoms): 16 to 232 s each on 16 vCPUs (AMD EPYC).", "r²SCAN+rVV10 single point on a slab in our DFT code, with a search for lower electronic states, 2 runs (84 to 88 atoms): 82 to 96 s each on 16 vCPUs (AMD EPYC).", "optB88-vdW single point on a slab in our DFT code, with a search for lower electronic states, 2 runs (84 to 88 atoms): 29 to 36 s each on 16 vCPUs (AMD EPYC).", "RPBE single point on a slab in our DFT code, with a search for lower electronic states, 2 runs (84 to 88 atoms): 19 to 42 s each on 16 vCPUs (AMD EPYC, Intel Xeon).", "searches for saddles and their ends with a learned potential, and not DFT (88 atoms): 20 s on one shared H100.", "rev-vdW-DF2 force constants of an adsorbate by finite differences in our DFT code (88 atoms): 988 s on 16 vCPUs (Intel Xeon)."]}